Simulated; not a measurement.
{"formula": "Zr2Cu3Zn", "space_group": "P6_3/mmc", "property": "Bader charges", "method": {"name": "r²SCAN, with Bader's analysis of the density", "program": "our DFT code", "known_error": "In our tests on over 100 crystals, our DFT code's and VASP's mean charges of an element differed by 0.01 e in the median, and by about 0.3 e at most, in perchlorates, where our DFT code's match a calculation with all the electrons."}, "notes": ["A Bader charge is not an oxidation state: in a salt it's usually smaller, and in an alloy it also counts how the atoms share the space.", "Our own script averages the atoms' charges, and gives any maximum of the density on a bond between two like atoms of a non-metal or metalloid to those atoms.", "Electrons between the atoms, as in an electride, count as an atom's unless the density has a maximum there.", "The remaining notes are on the crystal's structure and ground state.", "r²SCAN can give a metal moments that are too large, or that the real one lacks, and can choose the wrong order."], "structure": {"cell": {"a": 5.122, "c": 8.145}, "sites": [["Zr", "4f", "1/3", "2/3", 0.0562], ["Cu", "6h", 0.831, 0.662, 0.25], ["Zn", "2a", 0, 0, 0]], "relaxed_in": "r²SCAN", "starting_structure": "a calculated one from the Alexandria database"}, "values": {"mean_charges_e": {"Zr": 1.2, "Cu": -0.63, "Zn": -0.5}, "mean_basin_volumes_Å3": {"Zr": 15.9, "Cu": 15.1, "Zn": 15.2}}, "ground_state": {"method": "r²SCAN", "program": "our DFT code", "energy_above_hull_meV_per_atom": 55, "magnetic_order": "ferromagnetic"}, "run_times": {"this_property": ["Our DFT code, r²SCAN single point with Bader charges (12 atoms, 600 k-points, spin-polarised): 25 s on 16 vCPUs (AMD EPYC)."]}}